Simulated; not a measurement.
{"material": "amorphous La₀.₆Sc₀.₄O₁.₅ on AlGaAs₂", "family": "amorphous insulators on silicon, germanium and other cubic channels", "design": {"channel": "AlGaAs2", "host": "La", "guest": "Sc", "share": 0.4, "nitrogen": 0}, "what": "one cell of amorphous La₀.₆Sc₀.₄O₁.₅", "formula": "La24Sc16O60", "method": "Quenched from the melt with the learned potential PET-MAD, which also gave the vibrations, and relaxed with its cell in r²SCAN (our DFT code). The gap with vibrations is from one snapshot, so its difference from the gap at rest is noisy. A gap is at Γ. It passes over one filled level for every 20 anions, and up to as many empty ones that are spread over fewer than ten atoms. The optical permittivity is from r²SCAN in VASP.", "check_against_measurements": {"summary": "This method failed its check, against internal photoemission from one group on 12 channels and photoemission from seven groups on silicon. Between channels, a change in the insulator's conduction edge over the channel's valence edge was 0.68 eV off (root mean square), where 0.5 was allowed and predicting no change gives 0.70. A change of insulator was 0.69 eV off for electrons, against 0.64, and 0.87 for holes, against 0.92. Without silica, both were about twice as far off as predicting no change. Against internal photoemission, the conduction edges of insulators other than silica lay 0.5 eV too low on silicon, on average, and 0.5 eV too high on germanium. Barriers for holes were 0.7 eV too high on average, and Al₂O₃'s and HfO₂'s on silicon 0.9 to 2.3 eV too high. Nine of the alloy channels weren't compared, SiGe among them. The channel's gap, which the barrier for electrons subtracts, is unchecked, as are the density, the permittivity and the bonds.", "properties": {}}, "caveats": ["By our own rule, a cell is partly crystallised if its cations' strongest Bragg peak is over half a perfect crystal's. Glassy ones have 0.15 to 0.4 of it, and some lie between.", "The hybrid's gaps of these glasses can miss those of real films by about 2 eV either way. Silica's is 9.9 eV against a measured 8.9 (Afanas'ev and Stesmans, 2000)."], "quench_ps": 14.1, "partly_crystallised": true, "density_g_cm3": 5.26, "optical_permittivity_zz": 4.155, "gap_ev": {"r2scan": 3.97, "hse06": 5.004, "dielectric_dependent_pbe0": 5.665, "dielectric_dependent_pbe0_with_vibrations": 5.311}, "cations": {"La": {"anions_around": 6.875, "median_bond_angstrom": 2.481}, "Sc": {"anions_around": 5.25, "median_bond_angstrom": 2.077}}, "largest_force_left_ev_angstrom": 0.028, "structure_from_learned_potential": {"lattice_angstrom": [[11.672, 0.0, 0.0], [0.0, 11.672, 0.0], [0.0, 0.0, 11.672]], "sites_fractional": [["O", 0.8247, 0.3989, 0.9694], ["La", 0.7221, 0.0764, 0.5259], ["La", 0.5384, 0.5214, 0.6683], ["La", 0.3298, 0.5013, 0.9284], ["O", 0.2758, 0.3862, 0.0973], ["O", 0.283, 0.1118, 0.1365], ["O", 0.343, 0.7674, 0.3134], ["La", 0.8766, 0.733, 0.7396], ["La", 0.9335, 0.7845, 0.1526], ["Sc", 0.3986, 0.3986, 0.2088], ["O", 0.0401, 0.3638, 0.1161], ["O", 0.9476, 0.7212, 0.9464], ["La", 0.3752, 0.8041, 0.118], ["Sc", 0.9309, 0.5414, 0.9634], ["O", 0.1041, 0.5471, 0.9182], ["O", 0.1308, 0.2453, 0.5584], ["O", 0.0243, 0.1661, 0.3696], ["O", 0.8885, 0.5414, 0.7938], ["La", 0.9998, 0.5907, 0.4827], ["O", 0.6193, 0.8932, 0.4363], ["Sc", 0.2509, 0.9621, 0.8095], ["La", 0.8124, 0.3619, 0.7465], ["O", 0.5678, 0.7539, 0.1244], ["O", 0.0286, 0.1017, 0.1456], ["O", 0.4946, 0.4873, 0.0846], ["Sc", 0.4328, 0.24, 0.4836], ["O", 0.971, 0.4287, 0.5968], ["Sc", 0.4178, 0.1317, 0.2501], ["O", 0.798, 0.7731, 0.3055], ["La", 0.5554, 0.8368, 0.7794], ["O", 0.8254, 0.2816, 0.3836], ["O", 0.8704, 0.7366, 0.5301], ["Sc", 0.1833, 0.7754, 0.3778], ["O", 0.0489, 0.8942, 0.3601], ["O", 0.147, 0.0451, 0.6911], ["O", 0.5693, 0.9835, 0.9181], ["O", 0.3478, 0.111, 0.8396], ["La", 0.9571, 0.2293, 0.9889], ["O", 0.2303, 0.4467, 0.7187], ["O", 0.2684, 0.6538, 0.0368], ["O", 0.3173, 0.2759, 0.3412], ["Sc", 0.0612, 0.4857, 0.7471], ["La", 0.1483, 0.5406, 0.1732], ["O", 0.8049, 0.9141, 0.8109], ["Sc", 0.1222, 0.7299, 0.9477], ["O", 0.3073, 0.933, 0.9792], ["La", 0.1246, 0.0374, 0.4957], ["O", 0.8165, 0.2313, 0.1471], ["O", 0.0622, 0.6408, 0.6637], ["La", 0.4363, 0.912, 0.5166], ["O", 0.3727, 0.2354, 0.6358], ["O", 0.3077, 0.5132, 0.295], ["Sc", 0.4279, 0.0664, 0.9963], ["O", 0.5548, 0.5922, 0.3336], ["O", 0.3721, 0.8774, 0.7162], ["O", 0.5793, 0.0023, 0.6559], ["O", 0.4184, 0.6241, 0.7998], ["O", 0.4111, 0.0792, 0.4115], ["O", 0.9273, 0.9763, 0.5635], ["La", 0.8887, 0.4133, 0.2295], ["O", 0.9387, 0.5829, 0.1314], ["O", 0.2338, 0.8653, 0.5159], ["O", 0.7964, 0.9392, 0.0908], ["O", 0.1179, 0.8406, 0.0879], ["O", 0.8047, 0.0133, 0.3475], ["La", 0.6574, 0.9101, 0.232], ["La", 0.232, 0.4105, 0.4938], ["La", 0.2604, 0.7062, 0.6676], ["Sc", 0.895, 0.875, 0.4236], ["O", 0.0947, 0.0721, 0.9125], ["La", 0.6758, 0.7012, 0.4784], ["Sc", 0.5975, 0.5929, 0.1711], ["O", 0.8003, 0.1496, 0.88], ["La", 0.202, 0.2328, 0.7509], ["O", 0.6978, 0.5034, 0.5398], ["La", 0.5247, 0.1774, 0.7618], ["O", 0.7028, 0.4619, 0.203], ["O", 0.0692, 0.6708, 0.3024], ["La", 0.1536, 0.2444, 0.2285], ["Sc", 0.1528, 0.009, 0.0581], ["O", 0.6096, 0.3673, 0.7751], ["La", 0.6507, 0.3206, 0.0518], ["O", 0.1577, 0.8133, 0.8099], ["O", 0.4861, 0.0018, 0.1592], ["O", 0.0191, 0.3156, 0.8116], ["O", 0.4629, 0.6979, 0.5442], ["O", 0.6731, 0.7033, 0.6931], ["O", 0.5233, 0.2715, 0.2382], ["Sc", 0.7401, 1.0, 0.9418], ["O", 0.0591, 0.4144, 0.368], ["O", 0.5136, 0.213, 0.9686], ["O", 0.8617, 0.201, 0.6233], ["La", 0.6447, 0.3859, 0.3959], ["Sc", 0.8926, 0.1303, 0.2643], ["La", 0.9449, 0.0544, 0.7467], ["O", 0.5975, 0.2291, 0.5209], ["Sc", 0.3967, 0.6175, 0.4025], ["O", 0.4407, 0.4339, 0.4925], ["O", 0.2229, 0.6236, 0.4819], ["Sc", 0.9665, 0.2854, 0.4962]]}, "structure_after_r2scan": {"lattice_angstrom": [[11.696, 0.07, -0.357], [0.07, 11.752, 0.195], [-0.357, 0.195, 11.529]], "sites_fractional": [["O", 0.8212, 0.4054, 0.9493], ["La", 0.7149, 0.075, 0.5186], ["La", 0.486, 0.474, 0.6761], ["La", 0.3212, 0.4959, 0.9419], ["O", 0.2684, 0.3707, 0.1091], ["O", 0.2632, 0.0918, 0.1708], ["O", 0.3433, 0.7758, 0.3266], ["La", 0.9009, 0.7527, 0.7377], ["La", 0.94, 0.7772, 0.1535], ["Sc", 0.3929, 0.3904, 0.2243], ["O", 0.0336, 0.361, 0.0997], ["O", 0.9512, 0.7169, 0.9443], ["La", 0.3618, 0.805, 0.1293], ["Sc", 0.9337, 0.5402, 0.9541], ["O", 0.1068, 0.5465, 0.9215], ["O", 0.1309, 0.227, 0.5321], ["O", 0.9602, 0.1976, 0.3405], ["O", 0.8992, 0.5423, 0.7745], ["La", 0.9856, 0.5883, 0.4648], ["O", 0.6218, 0.8774, 0.4405], ["Sc", 0.2599, 0.956, 0.8064], ["La", 0.7918, 0.379, 0.7322], ["O", 0.5558, 0.7441, 0.0946], ["O", 0.0223, 0.0957, 0.1293], ["O", 0.4827, 0.4744, 0.0893], ["Sc", 0.4429, 0.2439, 0.4742], ["O", 0.0392, 0.43, 0.5775], ["Sc", 0.4152, 0.1215, 0.2561], ["O", 0.8063, 0.7691, 0.2947], ["La", 0.5459, 0.7789, 0.8344], ["O", 0.8492, 0.4239, 0.4218], ["O", 0.8628, 0.7312, 0.5318], ["Sc", 0.184, 0.7738, 0.3817], ["O", 0.0327, 0.8892, 0.3605], ["O", 0.1526, 0.0424, 0.6858], ["O", 0.5841, 0.9697, 0.9152], ["O", 0.3598, 0.1026, 0.826], ["La", 0.9577, 0.2379, 0.9708], ["O", 0.2482, 0.4522, 0.7356], ["O", 0.2704, 0.6573, 0.0381], ["O", 0.3065, 0.2775, 0.3462], ["Sc", 0.0698, 0.4872, 0.742], ["La", 0.1415, 0.5319, 0.1727], ["O", 0.8532, 0.9314, 0.8301], ["Sc", 0.1253, 0.731, 0.9502], ["O", 0.3098, 0.9392, 0.9821], ["La", 0.11, 0.0285, 0.4927], ["O", 0.8033, 0.2268, 0.1298], ["O", 0.0674, 0.6453, 0.6559], ["La", 0.4447, 0.9071, 0.5314], ["O", 0.3861, 0.2683, 0.6341], ["O", 0.3153, 0.5256, 0.2831], ["Sc", 0.4522, 0.0473, 0.9892], ["O", 0.5605, 0.6019, 0.338], ["O", 0.3842, 0.8628, 0.7342], ["O", 0.5802, 0.0185, 0.6414], ["O", 0.4283, 0.6134, 0.8153], ["O", 0.4212, 0.0782, 0.4226], ["O", 0.9209, 0.9713, 0.5668], ["La", 0.8813, 0.4, 0.2196], ["O", 0.9309, 0.5751, 0.1268], ["O", 0.233, 0.8672, 0.5207], ["O", 0.8026, 0.9604, 0.1043], ["O", 0.1245, 0.8419, 0.0872], ["O", 0.7878, 0.0105, 0.3419], ["La", 0.6548, 0.8905, 0.2317], ["La", 0.2265, 0.41, 0.4839], ["La", 0.2607, 0.7023, 0.6697], ["Sc", 0.8797, 0.871, 0.4233], ["O", 0.1057, 0.0916, 0.9045], ["La", 0.6655, 0.6921, 0.5246], ["Sc", 0.5838, 0.5872, 0.1695], ["O", 0.7873, 0.1574, 0.861], ["La", 0.211, 0.2292, 0.7386], ["O", 0.667, 0.4933, 0.594], ["La", 0.5368, 0.1658, 0.7603], ["O", 0.6934, 0.4596, 0.1982], ["O", 0.071, 0.674, 0.2948], ["La", 0.1391, 0.2376, 0.2344], ["Sc", 0.1535, 0.012, 0.0548], ["O", 0.6025, 0.3596, 0.8032], ["La", 0.6455, 0.3335, 0.0241], ["O", 0.1566, 0.8142, 0.8092], ["O", 0.4855, 0.9976, 0.1642], ["O", 0.0266, 0.3167, 0.7965], ["O", 0.4616, 0.6836, 0.5614], ["O", 0.6896, 0.7377, 0.7225], ["O", 0.515, 0.2658, 0.2854], ["Sc", 0.7535, 0.0052, 0.9365], ["O", 0.0789, 0.4197, 0.3379], ["O", 0.5213, 0.1968, 0.979], ["O", 0.8626, 0.2167, 0.6024], ["La", 0.6469, 0.4074, 0.4084], ["Sc", 0.876, 0.0954, 0.2174], ["La", 0.9513, 0.0725, 0.7417], ["O", 0.6094, 0.2448, 0.5311], ["Sc", 0.4002, 0.6165, 0.4057], ["O", 0.4409, 0.4385, 0.4735], ["O", 0.2296, 0.624, 0.4793], ["Sc", 0.9652, 0.2954, 0.4905]]}, "run_times": ["r²SCAN and HSE06 on the channel's crystal in our DFT code (8 atoms): 41 s on 16 vCPUs (AMD EPYC).", "melt, quench and vibrations of the glass with PET-MAD, 6 runs (100 atoms): 939 to 1,345 s each on 4 vCPUs (Intel Xeon).", "r²SCAN relaxation of the glass in our DFT code, 6 runs (100 atoms): 107 to 653 s each on 16 vCPUs (AMD EPYC, Intel Xeon).", "levels of the glass in our DFT code, once with HSE06 and twice with dielectric-dependent PBE0, 6 runs (100 atoms): 253 to 316 s each on 16 vCPUs (AMD EPYC).", "melt and quench of the insulator on the channel with PET-MAD, 10 runs (225 atoms): 417 to 1,212 s each on 16 vCPUs (AMD EPYC, Intel Xeon).", "r²SCAN relaxation of the stack in our DFT code, 10 runs (225 atoms): 354 to 557 s each on 16 vCPUs (AMD EPYC, Intel Xeon)."]}